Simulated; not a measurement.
{"formula": "KErS2", "space_group": "R-3m", "property": "Seebeck coefficient against doping and temperature", "of": {"carriers": "holes"}, "method": {"name": "Boltzmann equation at a constant relaxation time, on r²SCAN's bands with spin–orbit coupling and without rVV10", "program": "VASP 6.6.1 and BoltzTraP2 26.3.1", "known_error": "In our only tests with gaps over 1 eV in r²SCAN, on three oxides and TiCoSb, whose gaps reach 2.2 eV, it fell short of all 14 measured coefficients, typically by a third."}, "notes": ["The bands are VASP's, with its own PAW files, since our DFT code can't give spin–orbit coupling with the PAW files that we made to hold 4f in the core. So their gap without the coupling can differ from the ground state's.", "BoltzTraP2 interpolated the bands from 245 k-points that symmetry leaves distinct, and misses further points near the edges by about 1 meV.", "Each mass is that of one parabolic band with as many holes and the same conductivity or Seebeck coefficient.", "The values without an axis are for grains of all orientations side by side.", "While one sign of carrier conducts, the coefficient depends on how the relaxation time changes with energy, and not on its length. The second set of values has scattering in proportion to the density of states, which in doped crystals missed measurements by more, nearly always falling short, and sometimes had the wrong sign.", "Doping only moves the Fermi level in the static crystal's bands, which is crude at 10²¹ per cm³. Phonon drag and polarons are left out, and whether the crystal can be so doped or so heated isn't calculated.", "The remaining notes are on the crystal's structure and ground state.", "Er is calculated as trivalent, with its 4f electrons held in the core, so their moment and levels are left out. Its PAW file is pslibrary's, regenerated with an added f projector that was set by agreement with VASP.", "The gap in r²SCAN+rVV10 is usually too narrow, but the 4f levels that are left out, above all Pr's and Tb's, can really lie inside a wide gap, and make the real one narrower still."], "caution": "Some of these results are doubtful; see the notes after them.", "values": {"net_doping_per_cm3": [1e+18, 1e+19, 1e+20, 1e+21], "seebeck_coefficient_microvolt_per_K": {"300 K": [495, 303, 151, 47], "600 K": [628, 432, 246, 99], "900 K": [703, 505, 312, 149]}, "seebeck_coefficient_with_scattering_by_density_of_states_microvolt_per_K": {"300 K": [405, 214, 67, 13], "600 K": [526, 330, 151, 31], "900 K": [600, 403, 213, 61]}, "seebeck_coefficient_by_axis_microvolt_per_K": {"a": {"300 K": [496, 304, 153, 46], "600 K": [630, 433, 247, 95], "900 K": [701, 504, 310, 144]}, "c": {"300 K": [481, 287, 121, 65], "600 K": [610, 414, 234, 168], "900 K": [729, 532, 345, 210]}}, "conductivity_over_relaxation_time_1e18_per_ohm_m_s": {"300 K": [0.033, 0.32, 2.8, 22], "600 K": [0.026, 0.26, 2.5, 19], "900 K": [0.021, 0.21, 2.1, 17]}, "conductivity_over_relaxation_time_by_axis_1e18_per_ohm_m_s": {"a": {"300 K": [0.046, 0.45, 3.9, 31], "600 K": [0.037, 0.37, 3.5, 27], "900 K": [0.03, 0.3, 2.9, 24]}, "c": {"300 K": [0.0075, 0.073, 0.58, 2.3], "600 K": [0.0048, 0.048, 0.43, 3.1], "900 K": [0.004, 0.04, 0.39, 3.6]}}, "fermi_level_below_the_valence_band_top_eV": {"300 K": [-0.08, -0.02, 0.06, 0.22], "600 K": [-0.23, -0.11, 0.01, 0.2], "900 K": [-0.42, -0.24, -0.06, 0.17]}, "conductivity_mass_in_electron_masses": {"300 K": [0.85, 0.87, 1.0, 1.3], "600 K": [1.1, 1.1, 1.1, 1.5], "900 K": [1.3, 1.3, 1.4, 1.7]}, "seebeck_mass_in_electron_masses": {"300 K": [1.0, 1.0, 1.3, 1.6], "600 K": [1.4, 1.4, 1.5, 1.8], "900 K": [1.7, 1.7, 1.7, 2.0]}, "highest_power_factor_over_relaxation_time_1e10_W_per_m_K2_s": {"300 K": 8.0, "600 K": 20, "900 K": 38}, "doping_at_that_power_factor_per_cm3": {"300 K": 3e+20, "600 K": 5e+20, "900 K": 1e+21}, "seebeck_coefficient_at_that_power_factor_microvolt_per_K": {"300 K": 99, "600 K": 142, "900 K": 149}, "with_a_coefficient_of_at_least_100_microvolt_per_K": {"highest_power_factor_over_relaxation_time_1e10_W_per_m_K2_s": {"300 K": 8.0}, "doping_at_that_power_factor_per_cm3": {"300 K": 3e+20}, "seebeck_coefficient_at_that_power_factor_microvolt_per_K": {"300 K": 101}}, "gap_of_these_bands_eV": 2.65}, "structure": {"cell": {"a": 3.978, "c": 21.777}, "sites": [["K", "3a", 0, 0, 0], ["Er", "3b", 0, 0, 0.5], ["S", "6c", 0, 0, 0.2341]], "relaxed_in": "r²SCAN+rVV10", "starting_structure": "a measured one from the Crystallography Open Database"}, "ground_state": {"method": "r²SCAN+rVV10", "program": "our DFT code", "energy_above_hull_meV_per_atom": 0, "magnetic_order_without_4f_moments": "none"}, "notes_on_the_results": {"notes": ["The bands have a gap of 2.65 eV, against a gap of 2.72 eV without spin–orbit coupling. The 4f electrons of Er are held in the core. That leaves out their moments, which would scatter the carriers, and their levels, which may lie in the gap and trap them.", "Within 0.3 eV of their top, the valence bands have maxima at Γ (one valley) and at Γ (one valley, 0.09 eV lower).", "The highest power factor is sought among the dopings of 10¹⁷ to 10²¹ per cm³ that give the coefficient the carriers' own sign, and leave the Fermi level within 0.5 eV of the gap. At 900 K it is still rising at one of those limits. At 300 K its coefficient is under 100 μV/K in size, so the carriers' own conduction of heat would leave a poor thermoelectric."]}, "run_times": {"this_property": ["VASP, r²SCAN single point, 2 runs (4 atoms): 14 s (49 k-points, light settings) and 26 s (242 k-points) on 4 vCPUs (Intel Xeon).", "VASP, r²SCAN single point with band energies (4 atoms, 108 k-points, bands at 118 k-points): 1.8 min on 4 vCPUs (AMD EPYC).", "VASP, r²SCAN+SOC single point with band energies, 3 runs (4 atoms, 108 k-points): from 9.3 min (bands at 102 k-points) to 21 min (bands at 133 k-points) on 4 vCPUs (AMD EPYC), summing to 42 min.", "BoltzTraP2, band interpolation and Boltzmann transport (4 atoms, 4 bands, 245 irreducible k-points): 8 s on 4 vCPUs (AMD EPYC).", "BoltzTraP2, band interpolation and search for valleys (4 atoms, 4 bands, 245 irreducible k-points): 6 s on 4 vCPUs (AMD EPYC).", "Together these used 3.0 vCPU-hours."]}}